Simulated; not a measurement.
{"property": "binding energies and charge levels of a defect pair", "host": "zinc-blende GaP", "formula": "GaP", "space_group": "F-43m", "defect": "N on a site of P next to Te on a site of P", "symbol": "N_P–Te_P", "method": "The defects' values and the gaps are calculated by DFT, and not measured. The main ones are the hybrid HSE06's, with r²SCAN's beside them where those were obtained. The program is the DFT code, a plane-wave PAW code, at 420 eV, with one mean-value k-point in each supercell. In every functional the cell is held at r²SCAN's lattice, and the host's sites and the distances between them are r²SCAN's. At each charge r²SCAN relaxed many starts in the small cell (sites, bonds made or broken, spins and random moves), and the best of those in the main cell. HSE06 then relaxed the best few at the charges that might be stable, with further starts where a carrier might settle on one atom. In the main cell the lowest states' energies add r²SCAN's change from that k-point to a 2×2×2 mesh. Charged cells have Kumagai and Oba's correction (Phys. Rev. B 89, 195205), by our own code, with the static permittivity. Band edges are the perfect crystal's in the same functional, a hybrid's from a coarse mesh plus r²SCAN's change to a fine one, and they aren't shifted to the measured gap. As a check of the size, r²SCAN's lowest structures were relaxed again in the large cell. There is no spin–orbit coupling, dispersion term or vibrational energy. Each run's spin is collinear and fixed. Open shells with no net spin were tried only on dangling bonds in a covalent crystal, or where some moments had turned over by themselves. Holes on separate anions were mostly tried only with parallel spins, so their net spin is undecided.", "known_error": "Against 60 measured levels of pairs, most of them in Si and none a deep one in an oxide, this method's HSE06 missed by 0.09 eV on average and by at most 0.42, so close levels or spins may be in the wrong order, and 14 of the 60 came out metastable or at or beyond a band's edge. Against 18 measured binding energies HSE06 missed by 0.21 eV on average and by at most 0.74, nearly always binding too strongly. Other functionals' values weren't checked against measurements. Levels in wide-gap oxides and nitrides are probably less sure, since they move with the share of exact exchange. The large cell moved about 95% of r²SCAN's levels and bindings by 0.09 eV or less, though it tends to move a layered host's further. Searching 61 defects again, with three times the random moves, found a lower state in HSE06 for 5 of them, by 0.2 to 0.5 eV, and at 7 of 183 stable charges.", "definitions": "The two parts are nearest neighbours of their kinds of site, and an interstitial lies beside its partner or on an atom beside it. A binding energy is the separate parts' energy less the pair's, so it's positive where they attract. At a fixed charge the parts share it in the cheapest way that their counted states allow, which may leave a hole (h⁺) or an electron (e⁻) to the crystal. At a given Fermi level each has its own stable charge, and electrons come and go at that level. A neutral defect is the lowest of its neutral state and its charged ones with their carriers given to the crystal, at the band's edge or self-trapped. Each charge has the lowest sites, shape and spin that were found for it, so a level may join states on unlike sites. Levels are thermodynamic. Stable charges, structures and unlabelled values are HSE06's. A level at or just beyond an edge is of a localised state, and may lie inside the real gap, above all where HSE06's is too narrow. Another functional's values are for the same charges, from its own valence band, and may lie outside its own gap. They're left out where no such state was obtained in it, or its lowest isn't counted. A state isn't counted if a carrier has over 30% of its weight spread on the far half of the atoms, so shallow, hydrogen-like levels are missing, and such a donor or acceptor shows as charged across the gap. Nor is one in which the host breaks down at an extreme charge, by joining its anions with more holes than the parts bring or by further atoms leaving their sites, though most that have a milder charge's shape do count, as do most pairs with v_O at +2. Such states weren't searched in full. A state's energy is its cell's less the perfect cell's, with its electrons exchanged at the valence band's top and no reservoir for its atoms. Its nearest atoms are in Å from its middle. An atom's moment is the spin in its share of the cell, which can be a neighbour's dangling bond's. A small v is a vacancy.", "notes_with_values_in_HSE06_unless_they_name_another_method": ["Some of these results are doubtful; see the notes after them."], "band_gap_eV": {"HSE06": 2.24, "r2SCAN": 1.84}, "binding_energies": {"at_fixed_charge": [{"reaction": "N_P(0) + Te_P(+1) → N_P–Te_P(+1)", "binding_eV": {"HSE06": 0.08, "r2SCAN": 0.08, "r2SCAN_in_the_large_cell": 0.06}}, {"reaction": "N_P(0) + Te_P(+1) + 2 e⁻ → N_P–Te_P(-1)", "binding_eV": {"HSE06": 0.76}}], "by_fermi_level_in_HSE06": [{"fermi_level": "the valence band's top", "reaction": "N_P(0) + Te_P(+1) → N_P–Te_P(+1)", "binding_eV": {"HSE06": 0.08}}, {"fermi_level": "mid-gap", "reaction": "N_P(0) + Te_P(+1) → N_P–Te_P(+1)", "binding_eV": {"HSE06": 0.08}}, {"fermi_level": "the conduction band's bottom", "reaction": "N_P(0) + Te_P(+1) + 2 e⁻ → N_P–Te_P(-1)", "binding_eV": {"HSE06": 0.76}}], "between_neutral_defects_in_HSE06": {"binding_eV": {"HSE06": 0.34}, "with_their_carriers_in_the_crystal": ["Te_P(+1)"]}, "further_apart_in_r2SCAN": {"charge": 1, "about": "Some pairings beyond nearest neighbours, on the nearest pair's kinds of site, each relaxed once at its spin, with no search. A negative energy means that it's bound more strongly.", "pairings": [{"sites_apart_Å": 5.45, "energy_above_the_nearest_pair_eV": {"r2SCAN": 0.04}}]}}, "stable_charges_in_HSE06": [1, -1], "charge_transition_levels": [{"transition": "(+1/-1)", "above_valence_band_eV": {"HSE06": 1.9, "r2SCAN": 1.57, "r2SCAN_in_the_large_cell": 1.57}, "below_conduction_band_in_HSE06_eV": 0.34}], "levels_of_metastable_charges_between": [{"transition": "(+1/0)", "above_valence_band_eV": {"HSE06": 1.97, "r2SCAN": 1.6}, "below_conduction_band_in_HSE06_eV": 0.26}, {"transition": "(0/-1)", "above_valence_band_eV": {"HSE06": 1.83, "r2SCAN": 1.54}, "below_conduction_band_in_HSE06_eV": 0.41}], "parts_alone": {"N_P": {"stable_charges_in_HSE06": [0], "charge_transition_levels": [], "levels_at_or_just_beyond_an_edge_in_HSE06": [{"transition": "(0/-1)", "above_valence_band_eV": {"HSE06": 2.28, "r2SCAN": 1.89, "r2SCAN_in_the_large_cell": 1.89}, "below_conduction_band_in_HSE06_eV": -0.05}]}, "Te_P": {"stable_charges_in_HSE06": [1], "charge_transition_levels": [], "levels_at_or_just_beyond_an_edge_in_HSE06": [{"transition": "(+1/-1)", "above_valence_band_eV": {"HSE06": 2.32, "r2SCAN": 2.0, "r2SCAN_in_the_large_cell": 1.99}, "below_conduction_band_in_HSE06_eV": -0.09}]}}, "states": [{"method": "HSE06, with r²SCAN's change to the finer mesh in its energy", "charge": 1, "stable_for_fermi_levels_eV": [0.0, 1.9], "net_spin_μB": 0, "structure": "One Te lies on a 4-fold site of P, with 4 Ga at 2.63 to 2.68 Å. One N lies on a 4-fold site of P, with 4 Ga at 2.00 to 2.06 Å. Those two atoms are 3.85 Å apart.", "energy_eV": {"HSE06": -5855.017}, "of_which_Kumagai_Oba_correction_eV": 0.128, "nearest_atoms": ["Te 0.00 -1.36 1.36", "N 0.00 1.36 -1.36", "Ga 1.31 0.29 -0.29", "Ga -1.19 0.15 -2.53", "Ga 1.18 2.55 -2.55", "Ga -1.19 2.53 -0.15", "Ga -1.53 -2.92 -0.11", "Ga -1.53 0.11 2.92", "Ga 1.51 -2.91 2.91"]}, {"method": "HSE06, with r²SCAN's change to the finer mesh in its energy", "charge": 0, "stable_for_fermi_levels_eV": null, "net_spin_μB": 1, "structure": "One Te lies on a 4-fold site of P, with 4 Ga at 2.63 to 2.74 Å. One N lies on a 4-fold site of P, with 4 Ga at 2.01 to 2.05 Å. Those two atoms are 3.84 Å apart. Its largest moments, in μB, are 0.14 on Ga.", "energy_eV": {"HSE06": -5853.045}, "of_which_Kumagai_Oba_correction_eV": 0}, {"method": "HSE06, with r²SCAN's change to the finer mesh in its energy", "charge": -1, "stable_for_fermi_levels_eV": [1.9, 2.24], "net_spin_μB": 0, "structure": "One Ga lies between the sites, with 1 N at 1.91 Å, 1 Ga at 2.47 Å and 2 P at 2.51 to 2.52 Å. One N lies 0.76 Å from a 4-fold site of P, with 3 Ga at 1.88 to 1.91 Å. One Te lies on a 4-fold site of P, with 4 Ga at 2.59 to 3.26 Å and 1 N at 3.26 Å. A 4-fold site of Ga is empty, 1.26 Å from the Ga, 2.40 Å from the N and 2.17 Å from the Te.", "energy_eV": {"HSE06": -5851.22}, "of_which_Kumagai_Oba_correction_eV": 0.087, "nearest_atoms": ["Ga -0.73 0.73 0.77", "N -0.84 0.84 -1.13", "Te 1.41 -1.41 -0.45", "Ga 0.05 2.30 -1.92", "Ga -2.30 -0.05 -1.92", "P 1.37 1.23 2.07", "P -1.23 -1.37 2.07", "Ga -2.46 2.46 1.10", "Ga 2.99 -2.99 0.85", "Ga 0.09 -2.99 -2.04", "Ga 2.99 -0.09 -2.04"], "next_state_found": {"method": "HSE06, with r²SCAN's change to the finer mesh in its energy", "higher_by_eV": {"HSE06": 0.16}, "net_spin_μB": 0, "structure": "One Te lies on a 4-fold site of P, with 4 Ga at 2.61 to 3.13 Å. One Ga lies between the sites, with 1 N at 2.10 Å, 2 P at 2.44 Å, 1 Ga at 2.52 Å and 1 Te at 3.13 Å. One N lies on a 4-fold site of P, with 4 Ga at 1.94 to 2.18 Å. A 4-fold site of Ga is empty, 2.12 Å from the Te, 1.07 Å from the Ga and 2.60 Å from the N."}}], "search": {"charges_tried": [-3, -2, -1, 0, 1, 2, 3], "r2SCAN_relaxations_in_the_small_cell": 335, "r2SCAN_relaxations_in_the_main_cell": 17, "HSE06_relaxations": 6}, "host_crystal": {"lattice": "relaxed in r²SCAN", "primitive_cell_Å": ["2.7255 -2.7255 0.0000", "-2.7255 0.0000 -2.7255", "2.7255 2.7255 0.0000"], "atoms_Å": ["Ga 0.0000 0.0000 0.0000", "P 1.3628 -1.3628 -1.3627"], "static_permittivity_in_r2SCAN_xx_yy_zz": [11.4, 11.4, 11.4], "supercells": {"small": {"atoms": 64, "nearest_image_Å": 10.9}, "main": {"atoms": 216, "nearest_image_Å": 16.4, "matrix": [[-3, -6, -3], [-3, 0, 3], [-3, 0, -3]], "k_point": [0.23, -0.23, -0.25]}, "large": {"atoms": 512, "nearest_image_Å": 21.8}}}, "notes_on_the_results": {"notes_with_values_in_HSE06_unless_they_name_another_method": ["N_P–Te_P(-1) has more of the host's atoms off their sites than at +1, so its further carriers may be held by the rearranged host as much as by the defect.", "Te_P(-1) has more of the host's atoms off their sites than at +1, so its further carriers may be held by the rearranged host as much as by the defect."]}, "run_times": ["search of many r²SCAN relaxations, four at a time, in the small cell, 10 runs (64 atoms): 561 to 1,773 s each on 16 vCPUs (AMD EPYC).", "r²SCAN relaxation, in the main cell, 19 runs: 4 to 13 s each on one H100.", "HSE06 band edges, in the primitive cell (2 atoms): 6 s on 32 vCPUs (AMD EPYC).", "r²SCAN band edges, in the primitive cell, 2 runs (2 atoms): 5 to 24 s each on 32 vCPUs (AMD EPYC).", "HSE06 relaxation, in the main cell, 7 runs: 10 to 40 s each on one H100.", "r²SCAN single point, in the main cell on 2×2×2 k-points, 11 runs: 7 to 14 s each on one H100.", "r²SCAN single point, in the main cell, 4 runs: 4 to 6 s each on one H100.", "r²SCAN relaxation, in the large cell, 3 runs: 11 to 17 s each on one H100."]}